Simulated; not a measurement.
{"formula": "LiGaSe2", "space_group": "Pna2_1", "property": "Bader charges", "method": {"name": "r²SCAN, with Bader's analysis of the density", "program": "our DFT code", "known_error": "In our tests on over 100 crystals, our DFT code's and VASP's mean charges of an element differed by 0.01 e in the median, and by about 0.3 e at most, in perchlorates, where our DFT code's match a calculation with all the electrons."}, "notes": ["A Bader charge is not an oxidation state: in a salt it's usually smaller, and in an alloy it also counts how the atoms share the space.", "Our own script averages the atoms' charges, and gives any maximum of the density on a bond between two like atoms of a non-metal or metalloid to those atoms.", "The remaining notes are on the crystal's structure and ground state.", "The gap in r²SCAN is typically 20 to 30% too narrow, by our tests."], "values": {"mean_charges_e": {"Li": 0.88, "Ga": 1.12, "Se": -1.0}, "mean_basin_volumes_Å3": {"Li": 3.8, "Ga": 14.5, "Se": 37.7}}, "structure": {"cell": {"a": 6.878, "b": 8.278, "c": 6.591}, "sites": [["Li", "4a", 0.0875, 0.1218, 0], ["Ga", "4a", 0.0729, 0.626, 0.0032], ["Se", "4a", 0.0662, 0.6184, 0.3704], ["Se", "4a", 0.0937, 0.1346, 0.3871]], "relaxed_in": "r²SCAN", "starting_structure": "a measured one from the Crystallography Open Database"}, "ground_state": {"method": "r²SCAN", "program": "our DFT code", "energy_above_hull_meV_per_atom": 0, "magnetic_order": "none"}, "run_times": {"this_property": ["Our DFT code, r²SCAN single point with Bader charges (16 atoms, 96 k-points): 52 s on 4 vCPUs (AMD EPYC)."]}}